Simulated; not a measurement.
{"formula": "Lu2O3", "space_group": "Ia-3", "property": "the elastic constants, and the bulk, shear and Young's moduli", "method": {"name": "small strains, starting from the crystal as relaxed in r²SCAN+rVV10", "program": "our DFT code", "run_in": "r²SCAN+rVV10", "as_run": ["Our DFT code strained the relaxed crystal, in r²SCAN+rVV10."], "in_general": "The cell is strained slightly along each independent direction, its atoms are relaxed, and the elastic constants are read from the stresses, in the ground state's own method and magnetic order. The moduli are Hill's means for a dense polycrystal at 0 K. They say how a perfect crystal gives at first, and nothing of when it yields or breaks. Our DFT code, VASP or ABINIT gives the forces and stresses, and our own scripts fit the constants to them. Outside our DFT code they also relax the atoms, and they correct VASP's stress for its cutoff."}, "notes": ["Our DFT code strained the relaxed crystal, in r²SCAN+rVV10."], "structure": {"cell": {"a": 10.328}, "sites": [["Lu", "8a", 0, 0, 0], ["Lu", "24d", 0.2831, 0, 0.25], ["O", "48e", 0.0974, 0.1419, 0.6298]], "relaxed_in": "r²SCAN+rVV10", "starting_structure": "a published one from the Crystallography Open Database, whose coordinates are uncertain"}, "values": {"bulk_modulus_in_GPa": 167, "shear_modulus_in_GPa": 75, "Young's_modulus_in_GPa": 195}, "notes_on_the_results": {"notes": ["Elastic constants in GPa (atoms relaxed under strains of about 1%): C₁₁ = 251, C₁₂ = 125, C₄₄ = 83.7.", "A polycrystal, by Hill's mean: bulk modulus 167 GPa, shear modulus 74.7 GPa, Young's modulus 195 GPa, Poisson's ratio 0.31."]}, "run_times": {"this_calculation": ["Our DFT code, r²SCAN+rVV10 relaxation in a fixed cell for the elastic constants, 3 runs (40 atoms, 32 k-points): from 14 s (3 steps) to 35 s (4 steps) on 16 vCPUs (AMD EPYC), summing to 82 s."]}}